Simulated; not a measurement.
{"material": "amorphous Si₀.₆In₀.₄O₁.₈ on 4H-SiC", "family": "amorphous insulators on GaN and silicon carbide", "design": {"channel": "4H-SiC", "host": "Si", "guest": "In", "share": 0.4, "nitrogen": 0}, "what": "one periodic stack of amorphous Si₀.₆In₀.₄O₁.₈ and 4H-SiC(0001), with two interfaces", "formula": "In16C120H24O84Si144", "method": "Quenched from the melt with the learned potential PET-MAD, and partly relaxed in r²SCAN with the channel's inner planes held. The barriers use this stack's line-up, HSE06 edges for the channel, and dielectric-dependent PBE0 edges for the vibrating glass. The channel is two mirrored halves, whose backs are capped with hydrogen and face each other across a gap.", "check_against_measurements": {"summary": "Barriers for holes were compared with 18 photoemission values from three groups, mostly of simple oxides on GaN. A change of insulator within one group's values was 0.63 eV off, against 1.03 eV for predicting no change, but among the metal oxides alone it was hardly better than predicting no change. Barriers for electrons failed the same check (1.6 eV off, no better than no change), and oxynitrides, the interface's own dipole and the other properties are unchecked.", "properties": {"barrier for holes": {"bar": "missed, with an error in a change of 0.63 eV, where 0.5 was allowed and predicting no change gives 1.03", "least_change_taken_as_resolved": "0.65 eV"}}, "failed": {"barrier for electrons": "an error in a change of 1.63 eV, against a bar of 0.50 and 1.60 for predicting no change"}}, "known_limit": "Against 12 measured cases on GaN and SiC, ten of this method's conduction edges were within about 0.8 eV, as often high as low. MgO's was about 3 eV too low, and that of an oxide of Al and Ti 1.5 eV too high. So a change in the barrier for electrons between insulators was no better than predicting none.", "caveats": ["By our own rule, a cell is partly crystallised if its cations' strongest Bragg peak is over half a perfect crystal's. Glassy ones have 0.15 to 0.4 of it, and some lie between.", "The hybrid's gaps of these glasses can miss those of real films by about 2 eV either way. Silica's is 9.9 eV against a measured 8.9 (Afanas'ev and Stesmans, 2000), and MgO's barriers on GaN are 2.3 eV for holes and 0.1 for electrons, against a measured 1.2 and 2.8 (Supardan and colleagues, 2019)."], "against_photoemission": "This very pair wasn't compared. In the check's SiO₂ on 4H-SiC, the insulator's conduction edge over the channel's valence edge is 0.13 eV above one group's measured value, and the barrier for holes is 0.88 eV above one group's measured value. This design may miss by another amount.", "quench_ps": 13.8, "partly_crystallised": false, "strongest_bragg_peak_of_the_cations": 0.26, "barriers_ev": {"electrons": -0.512, "holes": 3.133}, "r2scan_gap_at_one_k_point_ev": 1.635, "largest_force_left_ev_angstrom": 0.078, "structure_from_learned_potential": {"lattice_angstrom": [[9.228, 5.328, 0.0], [-9.228, 5.328, 0.0], [0.0, 0.0, 46.587]], "sites_fractional": [["Si", 0.0016, 0.5031, 0.5879], ["Si", 0.169, 0.84, 0.5894], ["Si", 0.003, 0.0013, 0.5866], ["Si", 0.1708, 0.3309, 0.5897], ["Si", 0.3315, 0.6642, 0.5885], ["Si", 0.3389, 0.1689, 0.5856], ["Si", 0.5043, 0.5029, 0.589], ["Si", 0.6647, 0.8325, 0.5886], ["Si", 0.5044, 0.9982, 0.5888], ["Si", 0.6698, 0.3364, 0.5873], ["Si", 0.8364, 0.6696, 0.5882], ["Si", 0.8365, 0.1758, 0.5886], ["C", 0.1672, 0.6713, 0.576], ["C", 0.3383, 0.9997, 0.5747], ["C", 0.1694, 0.168, 0.5737], ["C", 0.3343, 0.4982, 0.5754], ["C", 0.5, 0.8316, 0.5747], ["C", 0.5041, 0.337, 0.5747], ["C", 0.6695, 0.6699, 0.575], ["C", 0.8337, 0.0034, 0.5767], ["C", 0.6673, 0.1671, 0.5746], ["C", 0.8355, 0.5027, 0.5739], ["C", 0.0028, 0.8351, 0.5741], ["C", 0.0062, 0.3365, 0.5752], ["Si", 0.1664, 0.6678, 0.5347], ["Si", 0.3342, 0.9992, 0.5342], ["Si", 0.167, 0.1674, 0.5337], ["Si", 0.3331, 0.4992, 0.5347], ["Si", 0.4999, 0.8328, 0.5343], ["Si", 0.5009, 0.3344, 0.5341], ["Si", 0.6669, 0.6673, 0.5344], ["Si", 0.833, 0.0006, 0.5347], ["Si", 0.6665, 0.1665, 0.5342], ["Si", 0.8337, 0.5006, 0.534], ["Si", 0.0007, 0.8333, 0.534], ["Si", 0.0015, 0.3339, 0.5345], ["C", 0.1667, 0.5, 0.5208], ["C", 0.3333, 0.8333, 0.5208], ["C", 0.1667, 1.0, 0.5208], ["C", 0.3333, 0.3333, 0.5208], ["C", 0.5, 0.6667, 0.5208], ["C", 0.5, 0.1667, 0.5208], ["C", 0.6667, 0.5, 0.5208], ["C", 0.8333, 0.8333, 0.5208], ["C", 0.6667, 1.0, 0.5208], ["C", 0.8333, 0.3333, 0.5208], ["C", 0.0, 0.6667, 0.5208], ["C", 0.0, 0.1667, 0.5208], ["Si", 0.1667, 0.5, 0.4801], ["Si", 0.3333, 0.8333, 0.4801], ["Si", 0.1667, 1.0, 0.4801], ["Si", 0.3333, 0.3333, 0.4801], ["Si", 0.5, 0.6667, 0.4801], ["Si", 0.5, 0.1667, 0.4801], ["Si", 0.6667, 0.5, 0.4801], ["Si", 0.8333, 0.8333, 0.4801], ["Si", 0.6667, 1.0, 0.4801], ["Si", 0.8333, 0.3333, 0.4801], ["Si", 0.0, 0.6667, 0.4801], ["Si", 0.0, 0.1667, 0.4801], ["C", 0.1667, 0.6667, 0.4666], ["C", 0.3333, 0.0, 0.4666], ["C", 0.1667, 0.1667, 0.4666], ["C", 0.3333, 0.5, 0.4666], ["C", 0.5, 0.8333, 0.4666], ["C", 0.5, 0.3333, 0.4666], ["C", 0.6667, 0.6667, 0.4666], ["C", 0.8333, 0.0, 0.4666], ["C", 0.6667, 0.1667, 0.4666], ["C", 0.8333, 0.5, 0.4666], ["C", 0.0, 0.8333, 0.4666], ["C", 0.0, 0.3333, 0.4666], ["Si", 0.1667, 0.6667, 0.4261], ["Si", 0.3333, 0.0, 0.4261], ["Si", 0.1667, 0.1667, 0.4261], ["Si", 0.3333, 0.5, 0.4261], ["Si", 0.5, 0.8333, 0.4261], ["Si", 0.5, 0.3333, 0.4261], ["Si", 0.6667, 0.6667, 0.4261], ["Si", 0.8333, 0.0, 0.4261], ["Si", 0.6667, 0.1667, 0.4261], ["Si", 0.8333, 0.5, 0.4261], ["Si", 0.0, 0.8333, 0.4261], ["Si", 0.0, 0.3333, 0.4261], ["C", 1.0, 0.5, 0.4127], ["C", 0.1667, 0.8333, 0.4127], ["C", 0.0, 0.0, 0.4127], ["C", 0.1667, 0.3333, 0.4127], ["C", 0.3333, 0.6667, 0.4127], ["C", 0.3333, 0.1667, 0.4127], ["C", 0.5, 0.5, 0.4127], ["C", 0.6667, 0.8333, 0.4127], ["C", 0.5, 1.0, 0.4127], ["C", 0.6667, 0.3333, 0.4127], ["C", 0.8333, 0.6667, 0.4127], ["C", 0.8333, 0.1667, 0.4127], ["Si", 1.0, 0.5, 0.3721], ["Si", 0.1667, 0.8333, 0.3721], ["Si", 0.0, 0.0, 0.3721], ["Si", 0.1667, 0.3333, 0.3721], ["Si", 0.3333, 0.6667, 0.3721], ["Si", 0.3333, 0.1667, 0.3721], ["Si", 0.5, 0.5, 0.3721], ["Si", 0.6667, 0.8333, 0.3721], ["Si", 0.5, 1.0, 0.3721], ["Si", 0.6667, 0.3333, 0.3721], ["Si", 0.8333, 0.6667, 0.3721], ["Si", 0.8333, 0.1667, 0.3721], ["C", 0.1667, 0.6667, 0.3585], ["C", 0.3333, 0.0, 0.3585], ["C", 0.1667, 0.1667, 0.3585], ["C", 0.3333, 0.5, 0.3585], ["C", 0.5, 0.8333, 0.3585], ["C", 0.5, 0.3333, 0.3585], ["C", 0.6667, 0.6667, 0.3585], ["C", 0.8333, 0.0, 0.3585], ["C", 0.6667, 0.1667, 0.3585], ["C", 0.8333, 0.5, 0.3585], ["C", 0.0, 0.8333, 0.3585], ["C", 0.0, 0.3333, 0.3585], ["H", 0.1667, 0.6667, 0.3355], ["H", 0.3333, 0.0, 0.3355], ["H", 0.1667, 0.1667, 0.3355], ["H", 0.3333, 0.5, 0.3355], ["H", 0.5, 0.8333, 0.3355], ["H", 0.5, 0.3333, 0.3355], ["H", 0.6667, 0.6667, 0.3355], ["H", 0.8333, 0.0, 0.3355], ["H", 0.6667, 0.1667, 0.3355], ["H", 0.8333, 0.5, 0.3355], ["H", 0.0, 0.8333, 0.3355], ["H", 0.0, 0.3333, 0.3355], ["Si", 0.9982, 0.5057, 0.0002], ["Si", 0.1631, 0.8345, 0.0005], ["Si", 0.9993, 0.9985, 0.0005], ["Si", 0.1579, 0.3445, 0.9962], ["Si", 0.3392, 0.6722, 0.9978], ["Si", 0.3303, 0.1723, 0.001], ["Si", 0.4974, 0.5036, 0.9978], ["Si", 0.6697, 0.8468, 0.9982], ["Si", 0.496, 0.0043, 0.0013], ["Si", 0.6629, 0.3341, 0.0008], ["Si", 0.8304, 0.6703, 0.0008], ["Si", 0.8296, 0.1706, 0.0024], ["C", 0.1691, 0.6705, 0.0128], ["C", 0.3285, 0.0032, 0.0139], ["C", 0.1629, 0.1742, 0.011], ["C", 0.3294, 0.501, 0.0121], ["C", 0.5018, 0.8402, 0.013], ["C", 0.4981, 0.3377, 0.0137], ["C", 0.6638, 0.6737, 0.0119], ["C", 0.8354, 0.0045, 0.0138], ["C", 0.6627, 0.1691, 0.0151], ["C", 0.8295, 0.5023, 0.0132], ["C", 0.9981, 0.8338, 0.0153], ["C", 0.9966, 0.3384, 0.0138], ["Si", 0.1676, 0.6673, 0.0535], ["Si", 0.3323, 0.0003, 0.0543], ["Si", 0.1661, 0.169, 0.0532], ["Si", 0.3321, 0.4996, 0.0529], ["Si", 0.5005, 0.8341, 0.0536], ["Si", 0.4997, 0.3344, 0.054], ["Si", 0.6657, 0.6683, 0.0532], ["Si", 0.8334, 0.9999, 0.0541], ["Si", 0.6658, 0.167, 0.0548], ["Si", 0.8326, 0.5002, 0.054], ["Si", 0.9997, 0.8332, 0.0547], ["Si", 0.0005, 0.3347, 0.054], ["C", 0.1667, 0.5, 0.0674], ["C", 0.3333, 0.8333, 0.0674], ["C", 0.1667, 1.0, 0.0674], ["C", 0.3333, 0.3333, 0.0674], ["C", 0.5, 0.6667, 0.0674], ["C", 0.5, 0.1667, 0.0674], ["C", 0.6667, 0.5, 0.0674], ["C", 0.8333, 0.8333, 0.0674], ["C", 0.6667, 1.0, 0.0674], ["C", 0.8333, 0.3333, 0.0674], ["C", 0.0, 0.6667, 0.0674], ["C", 0.0, 0.1667, 0.0674], ["Si", 0.1667, 0.5, 0.1081], ["Si", 0.3333, 0.8333, 0.1081], ["Si", 0.1667, 1.0, 0.1081], ["Si", 0.3333, 0.3333, 0.1081], ["Si", 0.5, 0.6667, 0.1081], ["Si", 0.5, 0.1667, 0.1081], ["Si", 0.6667, 0.5, 0.1081], ["Si", 0.8333, 0.8333, 0.1081], ["Si", 0.6667, 1.0, 0.1081], ["Si", 0.8333, 0.3333, 0.1081], ["Si", 0.0, 0.6667, 0.1081], ["Si", 0.0, 0.1667, 0.1081], ["C", 0.1667, 0.6667, 0.1216], ["C", 0.3333, 0.0, 0.1216], ["C", 0.1667, 0.1667, 0.1216], ["C", 0.3333, 0.5, 0.1216], ["C", 0.5, 0.8333, 0.1216], ["C", 0.5, 0.3333, 0.1216], ["C", 0.6667, 0.6667, 0.1216], ["C", 0.8333, 0.0, 0.1216], ["C", 0.6667, 0.1667, 0.1216], ["C", 0.8333, 0.5, 0.1216], ["C", 0.0, 0.8333, 0.1216], ["C", 0.0, 0.3333, 0.1216], ["Si", 0.1667, 0.6667, 0.1621], ["Si", 0.3333, 0.0, 0.1621], ["Si", 0.1667, 0.1667, 0.1621], ["Si", 0.3333, 0.5, 0.1621], ["Si", 0.5, 0.8333, 0.1621], ["Si", 0.5, 0.3333, 0.1621], ["Si", 0.6667, 0.6667, 0.1621], ["Si", 0.8333, 0.0, 0.1621], ["Si", 0.6667, 0.1667, 0.1621], ["Si", 0.8333, 0.5, 0.1621], ["Si", 0.0, 0.8333, 0.1621], ["Si", 0.0, 0.3333, 0.1621], ["C", 1.0, 0.5, 0.1755], ["C", 0.1667, 0.8333, 0.1755], ["C", 0.0, 0.0, 0.1755], ["C", 0.1667, 0.3333, 0.1755], ["C", 0.3333, 0.6667, 0.1755], ["C", 0.3333, 0.1667, 0.1755], ["C", 0.5, 0.5, 0.1755], ["C", 0.6667, 0.8333, 0.1755], ["C", 0.5, 1.0, 0.1755], ["C", 0.6667, 0.3333, 0.1755], ["C", 0.8333, 0.6667, 0.1755], ["C", 0.8333, 0.1667, 0.1755], ["Si", 1.0, 0.5, 0.2162], ["Si", 0.1667, 0.8333, 0.2162], ["Si", 0.0, 0.0, 0.2162], ["Si", 0.1667, 0.3333, 0.2162], ["Si", 0.3333, 0.6667, 0.2162], ["Si", 0.3333, 0.1667, 0.2162], ["Si", 0.5, 0.5, 0.2162], ["Si", 0.6667, 0.8333, 0.2162], ["Si", 0.5, 1.0, 0.2162], ["Si", 0.6667, 0.3333, 0.2162], ["Si", 0.8333, 0.6667, 0.2162], ["Si", 0.8333, 0.1667, 0.2162], ["C", 0.1667, 0.6667, 0.2297], ["C", 0.3333, 0.0, 0.2297], ["C", 0.1667, 0.1667, 0.2297], ["C", 0.3333, 0.5, 0.2297], ["C", 0.5, 0.8333, 0.2297], ["C", 0.5, 0.3333, 0.2297], ["C", 0.6667, 0.6667, 0.2297], ["C", 0.8333, 0.0, 0.2297], ["C", 0.6667, 0.1667, 0.2297], ["C", 0.8333, 0.5, 0.2297], ["C", 0.0, 0.8333, 0.2297], ["C", 0.0, 0.3333, 0.2297], ["H", 0.1667, 0.6667, 0.2527], ["H", 0.3333, 0.0, 0.2527], ["H", 0.1667, 0.1667, 0.2527], ["H", 0.3333, 0.5, 0.2527], ["H", 0.5, 0.8333, 0.2527], ["H", 0.5, 0.3333, 0.2527], ["H", 0.6667, 0.6667, 0.2527], ["H", 0.8333, 0.0, 0.2527], ["H", 0.6667, 0.1667, 0.2527], ["H", 0.8333, 0.5, 0.2527], ["H", 0.0, 0.8333, 0.2527], ["H", 0.0, 0.3333, 0.2527], ["O", 0.0028, 0.3665, 0.8408], ["O", 0.7198, 0.0268, 0.6647], ["O", 0.8404, 0.6272, 0.6899], ["In", 0.4032, 0.6177, 0.8296], ["O", 0.1471, 0.3513, 0.7852], ["Si", 0.6774, 0.6733, 0.7949], ["O", 0.347, 0.1726, 0.965], ["O", 0.6853, 0.8024, 0.7253], ["O", 0.2886, 0.389, 0.6763], ["O", 0.3928, 0.4669, 0.9045], ["In", 0.1063, 0.1718, 0.7612], ["O", 0.2398, 0.5672, 0.8665], ["O", 0.1369, 0.0982, 0.902], ["O", 0.48, 0.1877, 0.9196], ["O", 0.8828, 0.9125, 0.6819], ["In", 0.2461, 0.8281, 0.8015], ["O", 0.2256, 0.6166, 0.8059], ["O", 0.1788, 0.3183, 0.6257], ["O", 0.3634, 0.6814, 0.9641], ["O", 0.7872, 0.4201, 0.8294], ["O", 0.328, 0.1562, 0.6204], ["O", 0.9323, 0.9683, 0.7481], ["O", 0.5836, 0.6537, 0.6806], ["In", 0.711, 0.2722, 0.903], ["O", 0.8148, 0.1655, 0.9679], ["O", 0.7159, 0.4543, 0.8887], ["O", 0.6513, 0.8312, 0.6249], ["Si", 0.2589, 0.6741, 0.8949], ["Si", 0.1591, 0.2483, 0.6585], ["Si", 0.1421, 0.394, 0.8595], ["Si", 0.1199, 0.6639, 0.7289], ["Si", 0.1792, 0.0268, 0.6345], ["O", 0.6883, 0.341, 0.6222], ["Si", 0.9671, 0.87, 0.8251], ["O", 0.9472, 0.8141, 0.8588], ["In", 0.3356, 0.2758, 0.9188], ["O", 0.4965, 0.2606, 0.8325], ["O", 0.5016, 0.4999, 0.9634], ["Si", 0.8689, 0.4893, 0.6961], ["Si", 0.7689, 0.0405, 0.9438], ["O", 0.865, 0.0306, 0.8738], ["O", 0.1672, 0.5631, 0.9203], ["O", 0.9195, 0.0799, 0.9283], ["O", 0.0459, 0.5675, 0.7006], ["O", 0.6179, 0.5329, 0.8175], ["Si", 0.9901, 0.1182, 0.8966], ["Si", 0.5838, 0.9134, 0.6461], ["In", 0.8638, 0.765, 0.7254], ["In", 0.7697, 0.7209, 0.6572], ["O", 0.3794, 0.5941, 0.7137], ["Si", 0.9941, 0.8235, 0.9526], ["O", 0.4883, 0.0239, 0.9662], ["O", 0.8474, 0.6767, 0.6226], ["O", 0.4286, 0.9862, 0.8229], ["In", 0.2611, 0.1983, 0.8242], ["O", 0.0004, 0.2009, 0.67], ["O", 0.78, 0.4056, 0.7243], ["In", 0.6044, 0.9527, 0.8043], ["O", 0.4609, 0.3995, 0.7234], ["O", 0.9961, 0.5065, 0.9655], ["O", 0.465, 0.0896, 0.7317], ["In", 0.788, 0.6633, 0.893], ["O", 0.666, 0.0513, 0.9195], ["O", 0.8487, 0.6852, 0.9658], ["In", 0.8303, 0.4988, 0.7636], ["O", 0.5828, 0.1177, 0.8698], ["O", 0.3213, 0.6584, 0.6228], ["O", 0.9818, 0.4887, 0.6229], ["In", 0.4836, 0.6412, 0.933], ["Si", 0.7774, 0.9701, 0.7402], ["Si", 0.635, 0.3902, 0.8164], ["O", 0.7533, 0.1641, 0.8164], ["O", 0.1734, 0.8756, 0.6249], ["Si", 0.4162, 0.9244, 0.7372], ["O", 0.9486, 0.4253, 0.7896], ["Si", 0.1262, 0.4876, 0.7828], ["O", 0.186, 0.1105, 0.6642], ["O", 0.0498, 0.799, 0.8075], ["O", 0.1421, 0.8321, 0.9652], ["Si", 0.8624, 0.0552, 0.6825], ["O", 0.5499, 0.8257, 0.8423], ["O", 0.6875, 0.8838, 0.9628], ["O", 0.6406, 0.3083, 0.9656], ["O", 0.1315, 0.3605, 0.9609], ["O", 0.912, 0.3364, 0.9206], ["O", 0.5376, 0.694, 0.7922], ["O", 0.6307, 0.3447, 0.7825], ["O", 0.5152, 0.5092, 0.6236], ["Si", 0.3289, 0.4198, 0.7129], ["O", 0.6727, 0.7561, 0.9061], ["Si", 0.4589, 0.1012, 0.8486], ["O", 0.5187, 0.9865, 0.6243], ["In", 0.6376, 0.9123, 0.883], ["O", 0.8066, 0.8108, 0.8112], ["O", 0.2877, 0.1755, 0.7799], ["Si", 0.0478, 0.4344, 0.9406], ["O", 0.8325, 0.0899, 0.7149], ["O", 0.2049, 0.7765, 0.8821], ["O", 0.0501, 0.0442, 0.8208], ["O", 0.0256, 0.0073, 0.6216], ["O", 0.2552, 0.8203, 0.723], ["In", 0.4078, 0.5763, 0.6503], ["Si", 0.8344, 0.352, 0.6361], ["O", 0.1479, 0.5674, 0.7522], ["Si", 0.5276, 0.7458, 0.7035], ["O", 0.999, 0.6948, 0.7448], ["In", 0.1331, 0.9149, 0.8851], ["O", 0.177, 0.3006, 0.7257], ["O", 0.7407, 0.6386, 0.7659], ["O", 0.7203, 0.0088, 0.7676], ["O", 0.519, 0.879, 0.7202], ["O", 0.8284, 0.3758, 0.6698], ["O", 0.0888, 0.289, 0.8865], ["O", 0.4738, 0.7956, 0.6697], ["O", 0.9807, 0.8012, 0.9184], ["O", 0.0014, 0.97, 0.9659], ["In", 0.4636, 0.2547, 0.7509], ["O", 0.4065, 0.8837, 0.7715], ["Si", 0.4931, 0.1677, 0.9534], ["Si", 0.8668, 0.3274, 0.8203], ["O", 0.2699, 0.3867, 0.8398], ["O", 0.2986, 0.0736, 0.8583], ["O", 0.8376, 0.2089, 0.6232], ["O", 0.4278, 0.7625, 0.903]]}, "structure_after_r2scan": {"lattice_angstrom": [[9.228, 5.328, 0.0], [-9.228, 5.328, 0.0], [0.0, 0.0, 46.587]], "sites_fractional": [["Si", 0.9993, 0.4998, 0.5883], ["Si", 0.168, 0.8375, 0.5893], ["Si", 0.0022, 0.9993, 0.5866], ["Si", 0.1695, 0.3286, 0.5896], ["Si", 0.3302, 0.662, 0.5887], ["Si", 0.3377, 0.1666, 0.5858], ["Si", 0.5044, 0.5009, 0.5889], ["Si", 0.664, 0.8302, 0.5885], ["Si", 0.5032, 0.9954, 0.5891], ["Si", 0.6682, 0.3335, 0.5872], ["Si", 0.8358, 0.6669, 0.5881], ["Si", 0.8348, 0.172, 0.5884], ["C", 0.1656, 0.6684, 0.5763], ["C", 0.3378, 0.998, 0.5749], ["C", 0.1686, 0.1664, 0.5738], ["C", 0.3337, 0.4965, 0.5756], ["C", 0.4988, 0.8293, 0.5748], ["C", 0.5028, 0.3345, 0.5747], ["C", 0.6691, 0.668, 0.575], ["C", 0.833, 0.001, 0.5766], ["C", 0.6658, 0.1644, 0.5746], ["C", 0.8344, 0.5001, 0.574], ["C", 0.0017, 0.8332, 0.5741], ["C", 0.0051, 0.3343, 0.5754], ["Si", 0.166, 0.6673, 0.5348], ["Si", 0.3343, 0.9989, 0.5343], ["Si", 0.1669, 0.1672, 0.5338], ["Si", 0.3331, 0.4989, 0.5347], ["Si", 0.4996, 0.8324, 0.5344], ["Si", 0.5007, 0.3339, 0.5341], ["Si", 0.6669, 0.667, 0.5344], ["Si", 0.8329, 0.0002, 0.5346], ["Si", 0.666, 0.1658, 0.5342], ["Si", 0.8336, 0.5002, 0.534], ["Si", 0.0005, 0.8329, 0.534], ["Si", 0.0014, 0.3336, 0.5346], ["C", 0.1667, 0.5, 0.5208], ["C", 0.3333, 0.8333, 0.5208], ["C", 0.1667, 1.0, 0.5208], ["C", 0.3333, 0.3333, 0.5208], ["C", 0.5, 0.6667, 0.5208], ["C", 0.5, 0.1667, 0.5208], ["C", 0.6667, 0.5, 0.5208], ["C", 0.8333, 0.8333, 0.5208], ["C", 0.6667, 1.0, 0.5208], ["C", 0.8333, 0.3333, 0.5208], ["C", 0.0, 0.6667, 0.5208], ["C", 0.0, 0.1667, 0.5208], ["Si", 0.1667, 0.5, 0.4801], ["Si", 0.3333, 0.8333, 0.4801], ["Si", 0.1667, 1.0, 0.4801], ["Si", 0.3333, 0.3333, 0.4801], ["Si", 0.5, 0.6667, 0.4801], ["Si", 0.5, 0.1667, 0.4801], ["Si", 0.6667, 0.5, 0.4801], ["Si", 0.8333, 0.8333, 0.4801], ["Si", 0.6667, 1.0, 0.4801], ["Si", 0.8333, 0.3333, 0.4801], ["Si", 0.0, 0.6667, 0.4801], ["Si", 0.0, 0.1667, 0.4801], ["C", 0.1667, 0.6667, 0.4666], ["C", 0.3333, 0.0, 0.4666], ["C", 0.1667, 0.1667, 0.4666], ["C", 0.3333, 0.5, 0.4666], ["C", 0.5, 0.8333, 0.4666], ["C", 0.5, 0.3333, 0.4666], ["C", 0.6667, 0.6667, 0.4666], ["C", 0.8333, 0.0, 0.4666], ["C", 0.6667, 0.1667, 0.4666], ["C", 0.8333, 0.5, 0.4666], ["C", 0.0, 0.8333, 0.4666], ["C", 0.0, 0.3333, 0.4666], ["Si", 0.1667, 0.6667, 0.4261], ["Si", 0.3333, 0.0, 0.4261], ["Si", 0.1667, 0.1667, 0.4261], ["Si", 0.3333, 0.5, 0.4261], ["Si", 0.5, 0.8333, 0.4261], ["Si", 0.5, 0.3333, 0.4261], ["Si", 0.6667, 0.6667, 0.4261], ["Si", 0.8333, 0.0, 0.4261], ["Si", 0.6667, 0.1667, 0.4261], ["Si", 0.8333, 0.5, 0.4261], ["Si", 0.0, 0.8333, 0.4261], ["Si", 0.0, 0.3333, 0.4261], ["C", 1.0, 0.5, 0.4127], ["C", 0.1667, 0.8333, 0.4127], ["C", 0.0, 0.0, 0.4127], ["C", 0.1667, 0.3333, 0.4127], ["C", 0.3333, 0.6667, 0.4127], ["C", 0.3333, 0.1667, 0.4127], ["C", 0.5, 0.5, 0.4127], ["C", 0.6667, 0.8333, 0.4127], ["C", 0.5, 1.0, 0.4127], ["C", 0.6667, 0.3333, 0.4127], ["C", 0.8333, 0.6667, 0.4127], ["C", 0.8333, 0.1667, 0.4127], ["Si", 1.0, 0.5, 0.3721], ["Si", 0.1667, 0.8333, 0.3721], ["Si", 0.0, 0.0, 0.3721], ["Si", 0.1667, 0.3333, 0.3721], ["Si", 0.3333, 0.6667, 0.3721], ["Si", 0.3333, 0.1667, 0.3721], ["Si", 0.5, 0.5, 0.3721], ["Si", 0.6667, 0.8333, 0.3721], ["Si", 0.5, 1.0, 0.3721], ["Si", 0.6667, 0.3333, 0.3721], ["Si", 0.8333, 0.6667, 0.3721], ["Si", 0.8333, 0.1667, 0.3721], ["C", 0.1667, 0.6667, 0.3585], ["C", 0.3333, 0.0, 0.3585], ["C", 0.1667, 0.1667, 0.3585], ["C", 0.3333, 0.5, 0.3585], ["C", 0.5, 0.8333, 0.3585], ["C", 0.5, 0.3333, 0.3585], ["C", 0.6667, 0.6667, 0.3585], ["C", 0.8333, 0.0, 0.3585], ["C", 0.6667, 0.1667, 0.3585], ["C", 0.8333, 0.5, 0.3585], ["C", 0.0, 0.8333, 0.3585], ["C", 0.0, 0.3333, 0.3585], ["H", 0.1667, 0.6667, 0.3355], ["H", 0.3333, 0.0, 0.3355], ["H", 0.1667, 0.1667, 0.3355], ["H", 0.3333, 0.5, 0.3355], ["H", 0.5, 0.8333, 0.3355], ["H", 0.5, 0.3333, 0.3355], ["H", 0.6667, 0.6667, 0.3355], ["H", 0.8333, 0.0, 0.3355], ["H", 0.6667, 0.1667, 0.3355], ["H", 0.8333, 0.5, 0.3355], ["H", 0.0, 0.8333, 0.3355], ["H", 0.0, 0.3333, 0.3355], ["Si", 0.9987, 0.5012, 0.0002], ["Si", 0.1635, 0.8303, 0.0008], ["Si", 0.9996, 0.9943, 0.0006], ["Si", 0.1581, 0.3389, 0.9968], ["Si", 0.339, 0.668, 0.9978], ["Si", 0.3306, 0.1681, 0.0011], ["Si", 0.4961, 0.4979, 0.9982], ["Si", 0.6693, 0.8413, 0.9987], ["Si", 0.4966, 0.0004, 0.0015], ["Si", 0.6631, 0.3303, 0.001], ["Si", 0.8302, 0.6659, 0.0011], ["Si", 0.8294, 0.1659, 0.0023], ["C", 0.169, 0.6667, 0.0127], ["C", 0.3288, 0.9997, 0.0138], ["C", 0.1633, 0.1702, 0.0109], ["C", 0.3293, 0.4974, 0.0122], ["C", 0.5015, 0.8363, 0.013], ["C", 0.498, 0.3336, 0.0138], ["C", 0.6632, 0.6689, 0.0119], ["C", 0.8357, 0.0007, 0.0137], ["C", 0.6636, 0.1658, 0.015], ["C", 0.8301, 0.4987, 0.013], ["C", 0.9982, 0.8302, 0.0153], ["C", 0.9963, 0.3341, 0.0137], ["Si", 0.1676, 0.6665, 0.0535], ["Si", 0.3323, 0.9996, 0.0543], ["Si", 0.1662, 0.1682, 0.0533], ["Si", 0.3319, 0.499, 0.053], ["Si", 0.5004, 0.8336, 0.0537], ["Si", 0.4995, 0.3336, 0.0541], ["Si", 0.6656, 0.6674, 0.0533], ["Si", 0.8336, 0.9993, 0.0541], ["Si", 0.666, 0.1664, 0.0547], ["Si", 0.8327, 0.4995, 0.054], ["Si", 0.9996, 0.8325, 0.0547], ["Si", 0.0002, 0.3338, 0.054], ["C", 0.1667, 0.5, 0.0674], ["C", 0.3333, 0.8333, 0.0674], ["C", 0.1667, 1.0, 0.0674], ["C", 0.3333, 0.3333, 0.0674], ["C", 0.5, 0.6667, 0.0674], ["C", 0.5, 0.1667, 0.0674], ["C", 0.6667, 0.5, 0.0674], ["C", 0.8333, 0.8333, 0.0674], ["C", 0.6667, 1.0, 0.0674], ["C", 0.8333, 0.3333, 0.0674], ["C", 0.0, 0.6667, 0.0674], ["C", 0.0, 0.1667, 0.0674], ["Si", 0.1667, 0.5, 0.1081], ["Si", 0.3333, 0.8333, 0.1081], ["Si", 0.1667, 1.0, 0.1081], ["Si", 0.3333, 0.3333, 0.1081], ["Si", 0.5, 0.6667, 0.1081], ["Si", 0.5, 0.1667, 0.1081], ["Si", 0.6667, 0.5, 0.1081], ["Si", 0.8333, 0.8333, 0.1081], ["Si", 0.6667, 1.0, 0.1081], ["Si", 0.8333, 0.3333, 0.1081], ["Si", 0.0, 0.6667, 0.1081], ["Si", 0.0, 0.1667, 0.1081], ["C", 0.1667, 0.6667, 0.1216], ["C", 0.3333, 0.0, 0.1216], ["C", 0.1667, 0.1667, 0.1216], ["C", 0.3333, 0.5, 0.1216], ["C", 0.5, 0.8333, 0.1216], ["C", 0.5, 0.3333, 0.1216], ["C", 0.6667, 0.6667, 0.1216], ["C", 0.8333, 0.0, 0.1216], ["C", 0.6667, 0.1667, 0.1216], ["C", 0.8333, 0.5, 0.1216], ["C", 0.0, 0.8333, 0.1216], ["C", 0.0, 0.3333, 0.1216], ["Si", 0.1667, 0.6667, 0.1621], ["Si", 0.3333, 0.0, 0.1621], ["Si", 0.1667, 0.1667, 0.1621], ["Si", 0.3333, 0.5, 0.1621], ["Si", 0.5, 0.8333, 0.1621], ["Si", 0.5, 0.3333, 0.1621], ["Si", 0.6667, 0.6667, 0.1621], ["Si", 0.8333, 0.0, 0.1621], ["Si", 0.6667, 0.1667, 0.1621], ["Si", 0.8333, 0.5, 0.1621], ["Si", 0.0, 0.8333, 0.1621], ["Si", 0.0, 0.3333, 0.1621], ["C", 1.0, 0.5, 0.1755], ["C", 0.1667, 0.8333, 0.1755], ["C", 0.0, 0.0, 0.1755], ["C", 0.1667, 0.3333, 0.1755], ["C", 0.3333, 0.6667, 0.1755], ["C", 0.3333, 0.1667, 0.1755], ["C", 0.5, 0.5, 0.1755], ["C", 0.6667, 0.8333, 0.1755], ["C", 0.5, 1.0, 0.1755], ["C", 0.6667, 0.3333, 0.1755], ["C", 0.8333, 0.6667, 0.1755], ["C", 0.8333, 0.1667, 0.1755], ["Si", 1.0, 0.5, 0.2162], ["Si", 0.1667, 0.8333, 0.2162], ["Si", 0.0, 0.0, 0.2162], ["Si", 0.1667, 0.3333, 0.2162], ["Si", 0.3333, 0.6667, 0.2162], ["Si", 0.3333, 0.1667, 0.2162], ["Si", 0.5, 0.5, 0.2162], ["Si", 0.6667, 0.8333, 0.2162], ["Si", 0.5, 1.0, 0.2162], ["Si", 0.6667, 0.3333, 0.2162], ["Si", 0.8333, 0.6667, 0.2162], ["Si", 0.8333, 0.1667, 0.2162], ["C", 0.1667, 0.6667, 0.2297], ["C", 0.3333, 0.0, 0.2297], ["C", 0.1667, 0.1667, 0.2297], ["C", 0.3333, 0.5, 0.2297], ["C", 0.5, 0.8333, 0.2297], ["C", 0.5, 0.3333, 0.2297], ["C", 0.6667, 0.6667, 0.2297], ["C", 0.8333, 0.0, 0.2297], ["C", 0.6667, 0.1667, 0.2297], ["C", 0.8333, 0.5, 0.2297], ["C", 0.0, 0.8333, 0.2297], ["C", 0.0, 0.3333, 0.2297], ["H", 0.1667, 0.6667, 0.2527], ["H", 0.3333, 0.0, 0.2527], ["H", 0.1667, 0.1667, 0.2527], ["H", 0.3333, 0.5, 0.2527], ["H", 0.5, 0.8333, 0.2527], ["H", 0.5, 0.3333, 0.2527], ["H", 0.6667, 0.6667, 0.2527], ["H", 0.8333, 0.0, 0.2527], ["H", 0.6667, 0.1667, 0.2527], ["H", 0.8333, 0.5, 0.2527], ["H", 0.0, 0.8333, 0.2527], ["H", 0.0, 0.3333, 0.2527], ["O", 0.0053, 0.3405, 0.8416], ["O", 0.7145, 0.0196, 0.6653], ["O", 0.8356, 0.6079, 0.6906], ["In", 0.4061, 0.5919, 0.831], ["O", 0.1458, 0.3188, 0.786], ["Si", 0.6765, 0.643, 0.7956], ["O", 0.3473, 0.1661, 0.9647], ["O", 0.6853, 0.7797, 0.7251], ["O", 0.2844, 0.3787, 0.6764], ["O", 0.3939, 0.4528, 0.9051], ["In", 0.1102, 0.1455, 0.7602], ["O", 0.2423, 0.5459, 0.8664], ["O", 0.1394, 0.0806, 0.9028], ["O", 0.4828, 0.18, 0.9196], ["O", 0.8758, 0.8991, 0.6799], ["In", 0.2451, 0.7963, 0.8022], ["O", 0.2295, 0.5868, 0.8059], ["O", 0.1775, 0.3156, 0.6262], ["O", 0.3639, 0.6745, 0.9641], ["O", 0.7855, 0.3864, 0.8298], ["O", 0.3255, 0.1529, 0.6206], ["O", 0.9332, 0.9433, 0.7473], ["O", 0.5778, 0.634, 0.6803], ["In", 0.7083, 0.2542, 0.9028], ["O", 0.8138, 0.1557, 0.9677], ["O", 0.7224, 0.4387, 0.8874], ["O", 0.6501, 0.8265, 0.6248], ["Si", 0.2595, 0.6559, 0.8944], ["Si", 0.1548, 0.2391, 0.6583], ["Si", 0.1453, 0.3713, 0.8605], ["Si", 0.1156, 0.632, 0.7296], ["Si", 0.1776, 0.0217, 0.6345], ["O", 0.6843, 0.3351, 0.6222], ["Si", 0.9686, 0.8393, 0.825], ["O", 0.9491, 0.7912, 0.859], ["In", 0.3295, 0.2642, 0.922], ["O", 0.4945, 0.228, 0.8315], ["O", 0.4958, 0.4872, 0.9637], ["Si", 0.8579, 0.4661, 0.6966], ["Si", 0.7692, 0.0292, 0.9441], ["O", 0.8702, 0.011, 0.874], ["O", 0.1681, 0.5467, 0.92], ["O", 0.9188, 0.0655, 0.9285], ["O", 0.0333, 0.5356, 0.7018], ["O", 0.6184, 0.5013, 0.8177], ["Si", 0.9922, 0.0991, 0.8974], ["Si", 0.5809, 0.9049, 0.6462], ["In", 0.8561, 0.7327, 0.7275], ["In", 0.7637, 0.7042, 0.657], ["O", 0.3807, 0.577, 0.715], ["Si", 0.9947, 0.8161, 0.9529], ["O", 0.4898, 0.0185, 0.9662], ["O", 0.8481, 0.671, 0.6225], ["O", 0.4278, 0.9525, 0.8237], ["In", 0.262, 0.1739, 0.8233], ["O", 0.9965, 0.1903, 0.6704], ["O", 0.7663, 0.384, 0.725], ["In", 0.6056, 0.9226, 0.8045], ["O", 0.4606, 0.378, 0.7216], ["O", 0.9981, 0.4983, 0.9653], ["O", 0.4485, 0.0579, 0.7318], ["In", 0.7886, 0.6449, 0.8939], ["O", 0.6675, 0.0362, 0.9191], ["O", 0.8485, 0.679, 0.966], ["In", 0.8341, 0.4712, 0.7648], ["O", 0.5821, 0.0934, 0.8697], ["O", 0.3185, 0.6542, 0.6231], ["O", 0.9759, 0.4809, 0.6234], ["In", 0.4822, 0.6288, 0.9336], ["Si", 0.7783, 0.9471, 0.7398], ["Si", 0.635, 0.3585, 0.8163], ["O", 0.7577, 0.1326, 0.8171], ["O", 0.1725, 0.8717, 0.625], ["Si", 0.4117, 0.8961, 0.7373], ["O", 0.9499, 0.3948, 0.7906], ["Si", 0.1273, 0.4566, 0.7834], ["O", 0.1836, 0.1025, 0.6646], ["O", 0.0455, 0.7599, 0.808], ["O", 0.1428, 0.8253, 0.9654], ["Si", 0.8579, 0.0417, 0.6819], ["O", 0.557, 0.7994, 0.8428], ["O", 0.6874, 0.8737, 0.9629], ["O", 0.64, 0.3034, 0.9658], ["O", 0.1314, 0.3491, 0.961], ["O", 0.9109, 0.3244, 0.9207], ["O", 0.5376, 0.6647, 0.793], ["O", 0.6334, 0.3155, 0.7824], ["O", 0.5173, 0.5067, 0.6235], ["Si", 0.3292, 0.4027, 0.7126], ["O", 0.6729, 0.7377, 0.9065], ["Si", 0.4557, 0.0711, 0.8486], ["O", 0.5156, 0.9794, 0.6248], ["In", 0.6414, 0.8945, 0.8834], ["O", 0.8074, 0.7799, 0.8114], ["O", 0.2962, 0.1596, 0.7787], ["Si", 0.0469, 0.4221, 0.9408], ["O", 0.8328, 0.0705, 0.7153], ["O", 0.203, 0.7547, 0.8808], ["O", 0.055, 0.0122, 0.8187], ["O", 0.0261, 0.0062, 0.6216], ["O", 0.254, 0.7841, 0.7227], ["In", 0.4016, 0.5648, 0.6494], ["Si", 0.8284, 0.3421, 0.6359], ["O", 0.142, 0.5336, 0.7527], ["Si", 0.5271, 0.7266, 0.7033], ["O", 0.9997, 0.6681, 0.7461], ["In", 0.134, 0.8957, 0.8858], ["O", 0.1787, 0.2837, 0.7261], ["O", 0.7374, 0.6071, 0.7663], ["O", 0.7224, 0.9825, 0.7679], ["O", 0.5235, 0.8617, 0.7206], ["O", 0.8168, 0.3561, 0.67], ["O", 0.0898, 0.2711, 0.888], ["O", 0.4751, 0.7832, 0.67], ["O", 0.9809, 0.7881, 0.9188], ["O", 0.0036, 0.9636, 0.966], ["In", 0.4728, 0.2384, 0.749], ["O", 0.4046, 0.8554, 0.7716], ["Si", 0.4953, 0.1617, 0.9534], ["Si", 0.8685, 0.2967, 0.8211], ["O", 0.271, 0.3598, 0.841], ["O", 0.2959, 0.0456, 0.8575], ["O", 0.8335, 0.2008, 0.6232], ["O", 0.4284, 0.7475, 0.9024]]}, "definitions": "The barrier for holes is the channel's valence edge less the insulator's, and that for electrons is the insulator's conduction edge less the channel's. By our own rule, the glass's valence edge passes over one filled level for every 20 anions, which in oxides usually puts it 0.2 to 0.7 eV under the highest, and with nitrogen can put it further. Its conduction edge passes over up to as many empty levels that are spread over fewer than ten atoms.", "run_times": ["r²SCAN and HSE06 on the channel's crystal (8 atoms): 8 s on 16 vCPUs (Intel Xeon).", "melt, quench and vibrations of the glass with PET-MAD, 6 runs (112 atoms): 920 to 2,417 s each on 4 vCPUs (AMD EPYC, Intel Xeon).", "r²SCAN relaxation of the glass in the DFT code, 6 runs (112 atoms): 175 to 340 s each on 16 vCPUs (AMD EPYC, Intel Xeon).", "levels of the glass in the DFT code, once with HSE06 and twice with dielectric-dependent PBE0, 6 runs (112 atoms): 229 to 602 s each on 16 vCPUs (AMD EPYC, Intel Xeon).", "melt and quench of the insulator on the channel with PET-MAD, 10 runs (292 atoms): 1,297 to 2,616 s each on 16 vCPUs (AMD EPYC).", "r²SCAN relaxation of the stack in the DFT code, 10 runs (388 atoms): 229 to 1,146 s each on 16 vCPUs (AMD EPYC, Intel Xeon)."]}